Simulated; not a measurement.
{"material": "amorphous Ca₀.₆Si₀.₄O₁.₄ on GaN", "family": "amorphous insulators on GaN and silicon carbide", "design": {"channel": "GaN", "host": "Ca", "guest": "Si", "share": 0.4, "nitrogen": 0}, "what": "one periodic stack of amorphous Ca₀.₆Si₀.₄O₁.₄ and GaN(0001), with two interfaces", "formula": "Ca30Ga120H18N120O79Si20", "method": "Quenched from the melt with the learned potential PET-MAD, and partly relaxed in r²SCAN with the channel's inner planes held. The barriers use this stack's line-up, HSE06 edges for the channel, and dielectric-dependent PBE0 edges for the vibrating glass. The channel is two mirrored halves, whose backs are capped with hydrogen and face each other across a gap.", "check_against_measurements": {"summary": "Barriers for holes were compared with 18 photoemission values from three groups, mostly of simple oxides on GaN. A change of insulator within one group's values was 0.63 eV off, against 1.03 eV for predicting no change, but among the metal oxides alone it was hardly better than predicting no change. Barriers for electrons failed the same check (1.6 eV off, no better than no change), and oxynitrides, the interface's own dipole and the other properties are unchecked.", "properties": {"barrier for holes": {"bar": "missed, with an error in a change of 0.63 eV, where 0.5 was allowed and predicting no change gives 1.03", "least_change_taken_as_resolved": "0.65 eV"}}, "failed": {"barrier for electrons": "an error in a change of 1.63 eV, against a bar of 0.50 and 1.60 for predicting no change"}}, "known_limit": "Against 12 measured cases on GaN and SiC, ten of this method's conduction edges were within about 0.8 eV, as often high as low. MgO's was about 3 eV too low, and that of an oxide of Al and Ti 1.5 eV too high. So a change in the barrier for electrons between insulators was no better than predicting none.", "caveats": ["By our own rule, a cell is partly crystallised if its cations' strongest Bragg peak is over half a perfect crystal's. Glassy ones have 0.15 to 0.4 of it, and some lie between.", "The hybrid's gaps of these glasses can miss those of real films by about 2 eV either way. Silica's is 9.9 eV against a measured 8.9 (Afanas'ev and Stesmans, 2000), and MgO's barriers on GaN are 2.3 eV for holes and 0.1 for electrons, against a measured 1.2 and 2.8 (Supardan and colleagues, 2019)."], "quench_ps": 13.8, "partly_crystallised": false, "strongest_bragg_peak_of_the_cations": 0.171, "barriers_ev": {"electrons": 2.935, "holes": 0.686}, "r2scan_gap_at_one_k_point_ev": 0.785, "largest_force_left_ev_angstrom": 0.068, "structure_from_learned_potential": {"lattice_angstrom": [[9.567, 5.524, 0.0], [-9.567, 5.524, 0.0], [0.0, 0.0, 50.108]], "sites_fractional": [["Ga", 0.0026, 0.4948, 0.5586], ["Ga", 0.1663, 0.8262, 0.56], ["Ga", 0.0066, 0.0022, 0.5628], ["Ga", 0.1714, 0.3346, 0.5582], ["Ga", 0.3371, 0.6668, 0.5569], ["Ga", 0.333, 0.1603, 0.5606], ["Ga", 0.4996, 0.4978, 0.5588], ["Ga", 0.6685, 0.8377, 0.5633], ["Ga", 0.5021, 0.9987, 0.558], ["Ga", 0.668, 0.3268, 0.5626], ["Ga", 0.8388, 0.6638, 0.5572], ["Ga", 0.8345, 0.1655, 0.5602], ["N", 0.168, 0.6624, 0.5459], ["N", 0.3319, 0.9943, 0.5473], ["N", 0.1696, 0.1659, 0.5476], ["N", 0.3373, 0.4992, 0.5451], ["N", 0.5053, 0.8338, 0.5464], ["N", 0.5024, 0.3298, 0.549], ["N", 0.6692, 0.6674, 0.5488], ["N", 0.8387, 0.9997, 0.549], ["N", 0.6696, 0.1668, 0.5465], ["N", 0.8314, 0.4914, 0.5468], ["N", 0.0037, 0.8363, 0.5474], ["N", 0.0012, 0.3287, 0.547], ["Ga", 0.1666, 0.6664, 0.5075], ["Ga", 0.3328, 0.999, 0.5082], ["Ga", 0.1666, 0.1658, 0.5084], ["Ga", 0.3337, 0.4997, 0.507], ["Ga", 0.5017, 0.8338, 0.5078], ["Ga", 0.5008, 0.3325, 0.5088], ["Ga", 0.6667, 0.6677, 0.5087], ["Ga", 0.8343, 0.9996, 0.5092], ["Ga", 0.6676, 0.1676, 0.508], ["Ga", 0.8323, 0.4976, 0.508], ["Ga", 0.0012, 0.8351, 0.5082], ["Ga", 0.9997, 0.3324, 0.5079], ["N", 0.0, 0.5, 0.4953], ["N", 0.1667, 0.8333, 0.4953], ["N", 0.0, 0.0, 0.4953], ["N", 0.1667, 0.3333, 0.4953], ["N", 0.3333, 0.6667, 0.4953], ["N", 0.3333, 0.1667, 0.4953], ["N", 0.5, 0.5, 0.4953], ["N", 0.6667, 0.8333, 0.4953], ["N", 0.5, 0.0, 0.4953], ["N", 0.6667, 0.3333, 0.4953], ["N", 0.8333, 0.6667, 0.4953], ["N", 0.8333, 0.1667, 0.4953], ["Ga", 0.0, 0.5, 0.4563], ["Ga", 0.1667, 0.8333, 0.4563], ["Ga", 0.0, 0.0, 0.4563], ["Ga", 0.1667, 0.3333, 0.4563], ["Ga", 0.3333, 0.6667, 0.4563], ["Ga", 0.3333, 0.1667, 0.4563], ["Ga", 0.5, 0.5, 0.4563], ["Ga", 0.6667, 0.8333, 0.4563], ["Ga", 0.5, 0.0, 0.4563], ["Ga", 0.6667, 0.3333, 0.4563], ["Ga", 0.8333, 0.6667, 0.4563], ["Ga", 0.8333, 0.1667, 0.4563], ["N", 0.1667, 0.6667, 0.4435], ["N", 0.3333, 1.0, 0.4435], ["N", 0.1667, 0.1667, 0.4435], ["N", 0.3333, 0.5, 0.4435], ["N", 0.5, 0.8333, 0.4435], ["N", 0.5, 0.3333, 0.4435], ["N", 0.6667, 0.6667, 0.4435], ["N", 0.8333, 1.0, 0.4435], ["N", 0.6667, 0.1667, 0.4435], ["N", 0.8333, 0.5, 0.4435], ["N", 0.0, 0.8333, 0.4435], ["N", 1.0, 0.3333, 0.4435], ["Ga", 0.1667, 0.6667, 0.4044], ["Ga", 0.3333, 1.0, 0.4044], ["Ga", 0.1667, 0.1667, 0.4044], ["Ga", 0.3333, 0.5, 0.4044], ["Ga", 0.5, 0.8333, 0.4044], ["Ga", 0.5, 0.3333, 0.4044], ["Ga", 0.6667, 0.6667, 0.4044], ["Ga", 0.8333, 1.0, 0.4044], ["Ga", 0.6667, 0.1667, 0.4044], ["Ga", 0.8333, 0.5, 0.4044], ["Ga", 0.0, 0.8333, 0.4044], ["Ga", 1.0, 0.3333, 0.4044], ["N", 0.0, 0.5, 0.3917], ["N", 0.1667, 0.8333, 0.3917], ["N", 0.0, 0.0, 0.3917], ["N", 0.1667, 0.3333, 0.3917], ["N", 0.3333, 0.6667, 0.3917], ["N", 0.3333, 0.1667, 0.3917], ["N", 0.5, 0.5, 0.3917], ["N", 0.6667, 0.8333, 0.3917], ["N", 0.5, 0.0, 0.3917], ["N", 0.6667, 0.3333, 0.3917], ["N", 0.8333, 0.6667, 0.3917], ["N", 0.8333, 0.1667, 0.3917], ["Ga", 0.0, 0.5, 0.3526], ["Ga", 0.1667, 0.8333, 0.3526], ["Ga", 0.0, 0.0, 0.3526], ["Ga", 0.1667, 0.3333, 0.3526], ["Ga", 0.3333, 0.6667, 0.3526], ["Ga", 0.3333, 0.1667, 0.3526], ["Ga", 0.5, 0.5, 0.3526], ["Ga", 0.6667, 0.8333, 0.3526], ["Ga", 0.5, 0.0, 0.3526], ["Ga", 0.6667, 0.3333, 0.3526], ["Ga", 0.8333, 0.6667, 0.3526], ["Ga", 0.8333, 0.1667, 0.3526], ["N", 0.1667, 0.6667, 0.3398], ["N", 0.3333, 1.0, 0.3398], ["N", 0.1667, 0.1667, 0.3398], ["N", 0.3333, 0.5, 0.3398], ["N", 0.5, 0.8333, 0.3398], ["N", 0.5, 0.3333, 0.3398], ["N", 0.6667, 0.6667, 0.3398], ["N", 0.8333, 1.0, 0.3398], ["N", 0.6667, 0.1667, 0.3398], ["N", 0.8333, 0.5, 0.3398], ["N", 0.0, 0.8333, 0.3398], ["N", 1.0, 0.3333, 0.3398], ["H", 0.3333, 1.0, 0.3195], ["H", 0.1667, 0.1667, 0.3195], ["H", 0.3333, 0.5, 0.3195], ["H", 0.5, 0.8333, 0.3195], ["H", 0.6667, 0.6667, 0.3195], ["H", 0.6667, 0.1667, 0.3195], ["H", 0.8333, 0.5, 0.3195], ["H", 0.0, 0.8333, 0.3195], ["H", 1.0, 0.3333, 0.3195], ["Ga", 0.9988, 0.5063, 0.0083], ["Ga", 0.1687, 0.8425, 0.9986], ["Ga", 0.0085, 0.02, 0.9949], ["Ga", 0.154, 0.3228, 0.0017], ["Ga", 0.3326, 0.6651, 0.0009], ["Ga", 0.335, 0.167, 0.0034], ["Ga", 0.4986, 0.4982, 0.0019], ["Ga", 0.6646, 0.8312, 0.9985], ["Ga", 0.5054, 0.0032, 0.0], ["Ga", 0.6632, 0.3316, 0.0032], ["Ga", 0.8377, 0.6743, 0.9987], ["Ga", 0.8484, 0.1803, 0.9938], ["N", 0.1685, 0.6741, 0.0115], ["N", 0.3378, 0.9995, 0.0134], ["N", 0.169, 0.1663, 0.0145], ["N", 0.3258, 0.4944, 0.0127], ["N", 0.4997, 0.8326, 0.0123], ["N", 0.4991, 0.3352, 0.0146], ["N", 0.6673, 0.6677, 0.0126], ["N", 0.831, 0.001, 0.0089], ["N", 0.6736, 0.1683, 0.0128], ["N", 0.8305, 0.5036, 0.0134], ["N", 0.0033, 0.8435, 0.0113], ["N", 0.9974, 0.3415, 0.0146], ["Ga", 0.1692, 0.6702, 0.0525], ["Ga", 0.3343, 0.9995, 0.052], ["Ga", 0.1656, 0.165, 0.0525], ["Ga", 0.3319, 0.4984, 0.0519], ["Ga", 0.5015, 0.8343, 0.0515], ["Ga", 0.4994, 0.3335, 0.053], ["Ga", 0.6676, 0.6678, 0.0515], ["Ga", 0.8339, 0.0007, 0.0496], ["Ga", 0.6687, 0.166, 0.0513], ["Ga", 0.831, 0.5008, 0.0529], ["Ga", 0.0008, 0.8362, 0.0504], ["Ga", 0.9984, 0.3313, 0.053], ["N", 0.0, 0.5, 0.0646], ["N", 0.1667, 0.8333, 0.0646], ["N", 0.0, 0.0, 0.0646], ["N", 0.1667, 0.3333, 0.0646], ["N", 0.3333, 0.6667, 0.0646], ["N", 0.3333, 0.1667, 0.0646], ["N", 0.5, 0.5, 0.0646], ["N", 0.6667, 0.8333, 0.0646], ["N", 0.5, 0.0, 0.0646], ["N", 0.6667, 0.3333, 0.0646], ["N", 0.8333, 0.6667, 0.0646], ["N", 0.8333, 0.1667, 0.0646], ["Ga", 0.0, 0.5, 0.1037], ["Ga", 0.1667, 0.8333, 0.1037], ["Ga", 0.0, 0.0, 0.1037], ["Ga", 0.1667, 0.3333, 0.1037], ["Ga", 0.3333, 0.6667, 0.1037], ["Ga", 0.3333, 0.1667, 0.1037], ["Ga", 0.5, 0.5, 0.1037], ["Ga", 0.6667, 0.8333, 0.1037], ["Ga", 0.5, 0.0, 0.1037], ["Ga", 0.6667, 0.3333, 0.1037], ["Ga", 0.8333, 0.6667, 0.1037], ["Ga", 0.8333, 0.1667, 0.1037], ["N", 0.1667, 0.6667, 0.1164], ["N", 0.3333, 1.0, 0.1164], ["N", 0.1667, 0.1667, 0.1164], ["N", 0.3333, 0.5, 0.1164], ["N", 0.5, 0.8333, 0.1164], ["N", 0.5, 0.3333, 0.1164], ["N", 0.6667, 0.6667, 0.1164], ["N", 0.8333, 1.0, 0.1164], ["N", 0.6667, 0.1667, 0.1164], ["N", 0.8333, 0.5, 0.1164], ["N", 0.0, 0.8333, 0.1164], ["N", 1.0, 0.3333, 0.1164], ["Ga", 0.1667, 0.6667, 0.1555], ["Ga", 0.3333, 1.0, 0.1555], ["Ga", 0.1667, 0.1667, 0.1555], ["Ga", 0.3333, 0.5, 0.1555], ["Ga", 0.5, 0.8333, 0.1555], ["Ga", 0.5, 0.3333, 0.1555], ["Ga", 0.6667, 0.6667, 0.1555], ["Ga", 0.8333, 1.0, 0.1555], ["Ga", 0.6667, 0.1667, 0.1555], ["Ga", 0.8333, 0.5, 0.1555], ["Ga", 0.0, 0.8333, 0.1555], ["Ga", 1.0, 0.3333, 0.1555], ["N", 0.0, 0.5, 0.1683], ["N", 0.1667, 0.8333, 0.1683], ["N", 0.0, 0.0, 0.1683], ["N", 0.1667, 0.3333, 0.1683], ["N", 0.3333, 0.6667, 0.1683], ["N", 0.3333, 0.1667, 0.1683], ["N", 0.5, 0.5, 0.1683], ["N", 0.6667, 0.8333, 0.1683], ["N", 0.5, 0.0, 0.1683], ["N", 0.6667, 0.3333, 0.1683], ["N", 0.8333, 0.6667, 0.1683], ["N", 0.8333, 0.1667, 0.1683], ["Ga", 0.0, 0.5, 0.2073], ["Ga", 0.1667, 0.8333, 0.2073], ["Ga", 0.0, 0.0, 0.2073], ["Ga", 0.1667, 0.3333, 0.2073], ["Ga", 0.3333, 0.6667, 0.2073], ["Ga", 0.3333, 0.1667, 0.2073], ["Ga", 0.5, 0.5, 0.2073], ["Ga", 0.6667, 0.8333, 0.2073], ["Ga", 0.5, 0.0, 0.2073], ["Ga", 0.6667, 0.3333, 0.2073], ["Ga", 0.8333, 0.6667, 0.2073], ["Ga", 0.8333, 0.1667, 0.2073], ["N", 0.1667, 0.6667, 0.2201], ["N", 0.3333, 1.0, 0.2201], ["N", 0.1667, 0.1667, 0.2201], ["N", 0.3333, 0.5, 0.2201], ["N", 0.5, 0.8333, 0.2201], ["N", 0.5, 0.3333, 0.2201], ["N", 0.6667, 0.6667, 0.2201], ["N", 0.8333, 1.0, 0.2201], ["N", 0.6667, 0.1667, 0.2201], ["N", 0.8333, 0.5, 0.2201], ["N", 0.0, 0.8333, 0.2201], ["N", 1.0, 0.3333, 0.2201], ["H", 0.3333, 1.0, 0.2405], ["H", 0.1667, 0.1667, 0.2405], ["H", 0.3333, 0.5, 0.2405], ["H", 0.5, 0.8333, 0.2405], ["H", 0.6667, 0.6667, 0.2405], ["H", 0.6667, 0.1667, 0.2405], ["H", 0.8333, 0.5, 0.2405], ["H", 0.0, 0.8333, 0.2405], ["H", 1.0, 0.3333, 0.2405], ["O", 0.3924, 0.8465, 0.9003], ["O", 0.3143, 0.1522, 0.9671], ["O", 0.1994, 0.8691, 0.9611], ["Ca", 0.3602, 0.8812, 0.766], ["Si", 0.9242, 0.6398, 0.8944], ["Ca", 0.2324, 0.7158, 0.928], ["Ca", 0.419, 0.0515, 0.8944], ["O", 0.8548, 0.6601, 0.9635], ["O", 0.1023, 0.5286, 0.6656], ["Si", 0.6615, 0.1435, 0.6089], ["Si", 0.8367, 0.0067, 0.7269], ["Ca", 0.0342, 0.4552, 0.8693], ["O", 0.2417, 0.0295, 0.6845], ["Ca", 0.9381, 0.8348, 0.6894], ["O", 0.3568, 0.6577, 0.5932], ["O", 0.1964, 0.3769, 0.5941], ["O", 0.0948, 0.7654, 0.6763], ["Ca", 0.4743, 0.8336, 0.6244], ["Ca", 0.6275, 0.0932, 0.8323], ["O", 0.7681, 0.3476, 0.7409], ["O", 0.772, 0.204, 0.8022], ["O", 0.5185, 0.7774, 0.761], ["O", 0.6772, 0.8829, 0.7171], ["O", 0.218, 0.9505, 0.7512], ["O", 0.9669, 0.2476, 0.8879], ["Ca", 0.4676, 0.3363, 0.6285], ["O", 0.4685, 0.6332, 0.9213], ["O", 0.8402, 0.0058, 0.912], ["O", 0.8798, 0.5587, 0.8661], ["O", 0.957, 0.0298, 0.706], ["O", 0.1645, 0.9451, 0.636], ["O", 0.0081, 0.5774, 0.9117], ["Ca", 0.9727, 0.3369, 0.695], ["O", 0.8163, 0.1733, 0.5974], ["Ca", 0.3777, 0.5784, 0.7831], ["Ca", 0.1563, 0.194, 0.6799], ["O", 0.0446, 0.9892, 0.9574], ["O", 0.0317, 0.5065, 0.8237], ["Si", 0.2278, 0.9131, 0.6632], ["Si", 0.0064, 0.5996, 0.667], ["O", 0.6858, 0.0679, 0.8786], ["O", 0.3545, 0.8834, 0.6579], ["Ca", 0.6541, 0.5779, 0.8723], ["Ca", 0.5982, 0.8865, 0.9126], ["O", 0.8817, 0.5064, 0.687], ["Ca", 0.8443, 0.0244, 0.6318], ["O", 0.5968, 0.2106, 0.9223], ["O", 0.7977, 0.2238, 0.9585], ["O", 0.3497, 0.6568, 0.9639], ["Ca", 0.4343, 0.3106, 0.9341], ["Si", 0.1847, 0.0769, 0.6175], ["Ca", 0.0293, 0.2063, 0.9315], ["O", 0.3053, 0.5758, 0.827], ["O", 0.3196, 0.1375, 0.5971], ["O", 0.2589, 0.5389, 0.8878], ["O", 0.4751, 0.4969, 0.5968], ["Si", 0.7353, 0.8573, 0.848], ["O", 0.8665, 0.9735, 0.7566], ["O", 0.5292, 0.0261, 0.9631], ["O", 0.8593, 0.6452, 0.5934], ["Si", 0.3485, 0.4309, 0.7241], ["Si", 0.6838, 0.184, 0.7331], ["O", 0.958, 0.6146, 0.637], ["O", 0.3112, 0.4113, 0.755], ["Ca", 0.942, 0.6676, 0.8251], ["O", 0.902, 0.6341, 0.7838], ["O", 0.4458, 0.4322, 0.8909], ["O", 0.2228, 0.7543, 0.8377], ["Si", 0.1924, 0.6189, 0.8168], ["O", 0.256, 0.3688, 0.9272], ["Ca", 0.3609, 0.1096, 0.7232], ["Si", 0.4832, 0.6415, 0.9535], ["Si", 0.6588, 0.6915, 0.6683], ["Ca", 0.7079, 0.9974, 0.7817], ["O", 0.5813, 0.0688, 0.7541], ["O", 0.5962, 0.5446, 0.6509], ["O", 0.1354, 0.7769, 0.5954], ["O", 0.414, 0.8083, 0.714], ["O", 0.5276, 0.0101, 0.5942], ["O", 0.6475, 0.2831, 0.6007], ["Ca", 0.8614, 0.8128, 0.9322], ["Si", 0.3372, 0.5128, 0.6061], ["O", 0.2348, 0.2069, 0.6378], ["Si", 0.8402, 0.0904, 0.8844], ["O", 0.8149, 0.1483, 0.7249], ["O", 0.4192, 0.3401, 0.7132], ["O", 0.6308, 0.7869, 0.9605], ["O", 0.6755, 0.8466, 0.5997], ["Ca", 0.0195, 0.8635, 0.7721], ["O", 0.7193, 0.6656, 0.6959], ["O", 0.8737, 0.0078, 0.8598], ["O", 0.6266, 0.3148, 0.9669], ["O", 0.8033, 0.814, 0.6524], ["O", 0.2156, 0.3983, 0.7038], ["O", 0.2552, 0.0611, 0.9203], ["O", 0.0244, 0.2059, 0.9758], ["O", 0.1187, 0.9014, 0.8185], ["Ca", 0.6756, 0.4427, 0.7078], ["O", 0.4887, 0.5065, 0.9648], ["O", 0.3145, 0.5185, 0.6371], ["O", 0.7739, 0.5934, 0.91], ["O", 0.6534, 0.0833, 0.6387], ["O", 0.6543, 0.8949, 0.8257], ["O", 0.0376, 0.0276, 0.6005], ["O", 0.299, 0.0117, 0.8566], ["Ca", 0.061, 0.9573, 0.8607], ["Si", 0.5188, 0.7676, 0.7287], ["Si", 0.6335, 0.1825, 0.9519], ["Ca", 0.4014, 0.73, 0.8612], ["Ca", 0.0596, 0.3804, 0.6294], ["Si", 0.9949, 0.6406, 0.6056], ["O", 0.9769, 0.2131, 0.6593], ["Ca", 0.7066, 0.6775, 0.6151], ["Si", 0.2688, 0.9219, 0.8291], ["O", 0.4059, 0.9747, 0.8111], ["O", 0.6255, 0.7727, 0.8728], ["Si", 0.2024, 0.0129, 0.9502], ["O", 0.5933, 0.1714, 0.7061], ["O", 0.0015, 0.8085, 0.8946], ["O", 0.8075, 0.7639, 0.8415], ["O", 0.2237, 0.6617, 0.7859], ["Ca", 0.8833, 0.4189, 0.7819], ["Ca", 0.3271, 0.6174, 0.68], ["O", 0.998, 0.5012, 0.5955], ["Ca", 0.8174, 0.4751, 0.9414], ["Ca", 0.5596, 0.9753, 0.683], ["O", 0.462, 0.604, 0.7187], ["O", 0.5546, 0.7589, 0.6652], ["Si", 0.3453, 0.4824, 0.9045]]}, "structure_after_r2scan": {"lattice_angstrom": [[9.567, 5.524, 0.0], [-9.567, 5.524, 0.0], [0.0, 0.0, 50.108]], "sites_fractional": [["Ga", 0.0015, 0.4952, 0.559], ["Ga", 0.1645, 0.8263, 0.5602], ["Ga", 0.0047, 0.0016, 0.5623], ["Ga", 0.1706, 0.3353, 0.5581], ["Ga", 0.3364, 0.6679, 0.5574], ["Ga", 0.3326, 0.1629, 0.5618], ["Ga", 0.5002, 0.4982, 0.5594], ["Ga", 0.6682, 0.8362, 0.5638], ["Ga", 0.5021, 0.9997, 0.5581], ["Ga", 0.6689, 0.3273, 0.5624], ["Ga", 0.8368, 0.6638, 0.5568], ["Ga", 0.834, 0.1648, 0.5603], ["N", 0.1674, 0.6627, 0.5461], ["N", 0.3311, 0.9961, 0.5479], ["N", 0.169, 0.1666, 0.5476], ["N", 0.3378, 0.5008, 0.5455], ["N", 0.5048, 0.8339, 0.5468], ["N", 0.502, 0.3301, 0.5491], ["N", 0.6678, 0.667, 0.5484], ["N", 0.837, 0.9988, 0.5488], ["N", 0.6697, 0.1666, 0.5463], ["N", 0.8319, 0.4922, 0.5466], ["N", 0.0028, 0.8363, 0.547], ["N", 0.0005, 0.3295, 0.547], ["Ga", 0.1666, 0.6663, 0.5077], ["Ga", 0.3326, 0.9995, 0.5086], ["Ga", 0.1667, 0.166, 0.5086], ["Ga", 0.334, 0.5001, 0.5073], ["Ga", 0.5017, 0.8338, 0.5082], ["Ga", 0.5006, 0.3325, 0.5091], ["Ga", 0.6662, 0.6676, 0.5088], ["Ga", 0.8338, 0.9994, 0.5093], ["Ga", 0.6677, 0.1676, 0.508], ["Ga", 0.8324, 0.4975, 0.508], ["Ga", 0.0012, 0.8351, 0.5082], ["Ga", 0.9995, 0.3325, 0.5081], ["N", 0.0, 0.5, 0.4953], ["N", 0.1667, 0.8333, 0.4953], ["N", 0.0, 0.0, 0.4953], ["N", 0.1667, 0.3333, 0.4953], ["N", 0.3333, 0.6667, 0.4953], ["N", 0.3333, 0.1667, 0.4953], ["N", 0.5, 0.5, 0.4953], ["N", 0.6667, 0.8333, 0.4953], ["N", 0.5, 0.0, 0.4953], ["N", 0.6667, 0.3333, 0.4953], ["N", 0.8333, 0.6667, 0.4953], ["N", 0.8333, 0.1667, 0.4953], ["Ga", 0.0, 0.5, 0.4563], ["Ga", 0.1667, 0.8333, 0.4563], ["Ga", 0.0, 0.0, 0.4563], ["Ga", 0.1667, 0.3333, 0.4563], ["Ga", 0.3333, 0.6667, 0.4563], ["Ga", 0.3333, 0.1667, 0.4563], ["Ga", 0.5, 0.5, 0.4563], ["Ga", 0.6667, 0.8333, 0.4563], ["Ga", 0.5, 0.0, 0.4563], ["Ga", 0.6667, 0.3333, 0.4563], ["Ga", 0.8333, 0.6667, 0.4563], ["Ga", 0.8333, 0.1667, 0.4563], ["N", 0.1667, 0.6667, 0.4435], ["N", 0.3333, 1.0, 0.4435], ["N", 0.1667, 0.1667, 0.4435], ["N", 0.3333, 0.5, 0.4435], ["N", 0.5, 0.8333, 0.4435], ["N", 0.5, 0.3333, 0.4435], ["N", 0.6667, 0.6667, 0.4435], ["N", 0.8333, 1.0, 0.4435], ["N", 0.6667, 0.1667, 0.4435], ["N", 0.8333, 0.5, 0.4435], ["N", 0.0, 0.8333, 0.4435], ["N", 1.0, 0.3333, 0.4435], ["Ga", 0.1667, 0.6667, 0.4044], ["Ga", 0.3333, 1.0, 0.4044], ["Ga", 0.1667, 0.1667, 0.4044], ["Ga", 0.3333, 0.5, 0.4044], ["Ga", 0.5, 0.8333, 0.4044], ["Ga", 0.5, 0.3333, 0.4044], ["Ga", 0.6667, 0.6667, 0.4044], ["Ga", 0.8333, 1.0, 0.4044], ["Ga", 0.6667, 0.1667, 0.4044], ["Ga", 0.8333, 0.5, 0.4044], ["Ga", 0.0, 0.8333, 0.4044], ["Ga", 1.0, 0.3333, 0.4044], ["N", 0.0, 0.5, 0.3917], ["N", 0.1667, 0.8333, 0.3917], ["N", 0.0, 0.0, 0.3917], ["N", 0.1667, 0.3333, 0.3917], ["N", 0.3333, 0.6667, 0.3917], ["N", 0.3333, 0.1667, 0.3917], ["N", 0.5, 0.5, 0.3917], ["N", 0.6667, 0.8333, 0.3917], ["N", 0.5, 0.0, 0.3917], ["N", 0.6667, 0.3333, 0.3917], ["N", 0.8333, 0.6667, 0.3917], ["N", 0.8333, 0.1667, 0.3917], ["Ga", 0.0, 0.5, 0.3526], ["Ga", 0.1667, 0.8333, 0.3526], ["Ga", 0.0, 0.0, 0.3526], ["Ga", 0.1667, 0.3333, 0.3526], ["Ga", 0.3333, 0.6667, 0.3526], ["Ga", 0.3333, 0.1667, 0.3526], ["Ga", 0.5, 0.5, 0.3526], ["Ga", 0.6667, 0.8333, 0.3526], ["Ga", 0.5, 0.0, 0.3526], ["Ga", 0.6667, 0.3333, 0.3526], ["Ga", 0.8333, 0.6667, 0.3526], ["Ga", 0.8333, 0.1667, 0.3526], ["N", 0.1667, 0.6667, 0.3398], ["N", 0.3333, 1.0, 0.3398], ["N", 0.1667, 0.1667, 0.3398], ["N", 0.3333, 0.5, 0.3398], ["N", 0.5, 0.8333, 0.3398], ["N", 0.5, 0.3333, 0.3398], ["N", 0.6667, 0.6667, 0.3398], ["N", 0.8333, 1.0, 0.3398], ["N", 0.6667, 0.1667, 0.3398], ["N", 0.8333, 0.5, 0.3398], ["N", 0.0, 0.8333, 0.3398], ["N", 1.0, 0.3333, 0.3398], ["H", 0.3333, 1.0, 0.3195], ["H", 0.1667, 0.1667, 0.3195], ["H", 0.3333, 0.5, 0.3195], ["H", 0.5, 0.8333, 0.3195], ["H", 0.6667, 0.6667, 0.3195], ["H", 0.6667, 0.1667, 0.3195], ["H", 0.8333, 0.5, 0.3195], ["H", 0.0, 0.8333, 0.3195], ["H", 1.0, 0.3333, 0.3195], ["Ga", 0.9973, 0.5053, 0.0082], ["Ga", 0.1678, 0.8421, 0.9982], ["Ga", 0.0072, 0.0191, 0.9944], ["Ga", 0.1529, 0.3223, 0.0012], ["Ga", 0.3302, 0.6645, 0.0008], ["Ga", 0.3337, 0.1665, 0.0028], ["Ga", 0.4965, 0.497, 0.0013], ["Ga", 0.6611, 0.829, 0.9978], ["Ga", 0.5049, 0.0037, 0.9995], ["Ga", 0.6628, 0.3316, 0.0032], ["Ga", 0.836, 0.6746, 0.9982], ["Ga", 0.8476, 0.1796, 0.9936], ["N", 0.1669, 0.6737, 0.0117], ["N", 0.3372, 0.9995, 0.0131], ["N", 0.1676, 0.1656, 0.0143], ["N", 0.3247, 0.4941, 0.0126], ["N", 0.498, 0.8325, 0.012], ["N", 0.4977, 0.3347, 0.0143], ["N", 0.6646, 0.6666, 0.0123], ["N", 0.8289, 0.9991, 0.0085], ["N", 0.6733, 0.1682, 0.0127], ["N", 0.8297, 0.5043, 0.0133], ["N", 0.0025, 0.8425, 0.0112], ["N", 0.9963, 0.3406, 0.0145], ["Ga", 0.169, 0.6704, 0.0523], ["Ga", 0.3343, 0.9996, 0.0517], ["Ga", 0.1655, 0.1649, 0.0522], ["Ga", 0.3317, 0.4982, 0.0517], ["Ga", 0.5014, 0.8345, 0.0513], ["Ga", 0.4989, 0.3335, 0.0527], ["Ga", 0.6672, 0.6676, 0.0512], ["Ga", 0.8334, 0.0002, 0.0494], ["Ga", 0.6685, 0.1658, 0.0512], ["Ga", 0.8308, 0.5011, 0.0527], ["Ga", 0.0006, 0.836, 0.0502], ["Ga", 0.9984, 0.3313, 0.0529], ["N", 0.0, 0.5, 0.0646], ["N", 0.1667, 0.8333, 0.0646], ["N", 0.0, 0.0, 0.0646], ["N", 0.1667, 0.3333, 0.0646], ["N", 0.3333, 0.6667, 0.0646], ["N", 0.3333, 0.1667, 0.0646], ["N", 0.5, 0.5, 0.0646], ["N", 0.6667, 0.8333, 0.0646], ["N", 0.5, 0.0, 0.0646], ["N", 0.6667, 0.3333, 0.0646], ["N", 0.8333, 0.6667, 0.0646], ["N", 0.8333, 0.1667, 0.0646], ["Ga", 0.0, 0.5, 0.1037], ["Ga", 0.1667, 0.8333, 0.1037], ["Ga", 0.0, 0.0, 0.1037], ["Ga", 0.1667, 0.3333, 0.1037], ["Ga", 0.3333, 0.6667, 0.1037], ["Ga", 0.3333, 0.1667, 0.1037], ["Ga", 0.5, 0.5, 0.1037], ["Ga", 0.6667, 0.8333, 0.1037], ["Ga", 0.5, 0.0, 0.1037], ["Ga", 0.6667, 0.3333, 0.1037], ["Ga", 0.8333, 0.6667, 0.1037], ["Ga", 0.8333, 0.1667, 0.1037], ["N", 0.1667, 0.6667, 0.1164], ["N", 0.3333, 1.0, 0.1164], ["N", 0.1667, 0.1667, 0.1164], ["N", 0.3333, 0.5, 0.1164], ["N", 0.5, 0.8333, 0.1164], ["N", 0.5, 0.3333, 0.1164], ["N", 0.6667, 0.6667, 0.1164], ["N", 0.8333, 1.0, 0.1164], ["N", 0.6667, 0.1667, 0.1164], ["N", 0.8333, 0.5, 0.1164], ["N", 0.0, 0.8333, 0.1164], ["N", 1.0, 0.3333, 0.1164], ["Ga", 0.1667, 0.6667, 0.1555], ["Ga", 0.3333, 1.0, 0.1555], ["Ga", 0.1667, 0.1667, 0.1555], ["Ga", 0.3333, 0.5, 0.1555], ["Ga", 0.5, 0.8333, 0.1555], ["Ga", 0.5, 0.3333, 0.1555], ["Ga", 0.6667, 0.6667, 0.1555], ["Ga", 0.8333, 1.0, 0.1555], ["Ga", 0.6667, 0.1667, 0.1555], ["Ga", 0.8333, 0.5, 0.1555], ["Ga", 0.0, 0.8333, 0.1555], ["Ga", 1.0, 0.3333, 0.1555], ["N", 0.0, 0.5, 0.1683], ["N", 0.1667, 0.8333, 0.1683], ["N", 0.0, 0.0, 0.1683], ["N", 0.1667, 0.3333, 0.1683], ["N", 0.3333, 0.6667, 0.1683], ["N", 0.3333, 0.1667, 0.1683], ["N", 0.5, 0.5, 0.1683], ["N", 0.6667, 0.8333, 0.1683], ["N", 0.5, 0.0, 0.1683], ["N", 0.6667, 0.3333, 0.1683], ["N", 0.8333, 0.6667, 0.1683], ["N", 0.8333, 0.1667, 0.1683], ["Ga", 0.0, 0.5, 0.2073], ["Ga", 0.1667, 0.8333, 0.2073], ["Ga", 0.0, 0.0, 0.2073], ["Ga", 0.1667, 0.3333, 0.2073], ["Ga", 0.3333, 0.6667, 0.2073], ["Ga", 0.3333, 0.1667, 0.2073], ["Ga", 0.5, 0.5, 0.2073], ["Ga", 0.6667, 0.8333, 0.2073], ["Ga", 0.5, 0.0, 0.2073], ["Ga", 0.6667, 0.3333, 0.2073], ["Ga", 0.8333, 0.6667, 0.2073], ["Ga", 0.8333, 0.1667, 0.2073], ["N", 0.1667, 0.6667, 0.2201], ["N", 0.3333, 1.0, 0.2201], ["N", 0.1667, 0.1667, 0.2201], ["N", 0.3333, 0.5, 0.2201], ["N", 0.5, 0.8333, 0.2201], ["N", 0.5, 0.3333, 0.2201], ["N", 0.6667, 0.6667, 0.2201], ["N", 0.8333, 1.0, 0.2201], ["N", 0.6667, 0.1667, 0.2201], ["N", 0.8333, 0.5, 0.2201], ["N", 0.0, 0.8333, 0.2201], ["N", 1.0, 0.3333, 0.2201], ["H", 0.3333, 1.0, 0.2405], ["H", 0.1667, 0.1667, 0.2405], ["H", 0.3333, 0.5, 0.2405], ["H", 0.5, 0.8333, 0.2405], ["H", 0.6667, 0.6667, 0.2405], ["H", 0.6667, 0.1667, 0.2405], ["H", 0.8333, 0.5, 0.2405], ["H", 0.0, 0.8333, 0.2405], ["H", 1.0, 0.3333, 0.2405], ["O", 0.3811, 0.8423, 0.8995], ["O", 0.3104, 0.1497, 0.9667], ["O", 0.1965, 0.8668, 0.9608], ["Ca", 0.3311, 0.8719, 0.7627], ["Si", 0.9119, 0.6446, 0.8928], ["Ca", 0.2206, 0.7047, 0.9259], ["Ca", 0.42, 0.0509, 0.8939], ["O", 0.8451, 0.6615, 0.9628], ["O", 0.0957, 0.533, 0.6633], ["Si", 0.664, 0.1458, 0.6087], ["Si", 0.8194, 0.0119, 0.7278], ["Ca", 0.0166, 0.4557, 0.8673], ["O", 0.2278, 0.0302, 0.6844], ["Ca", 0.9447, 0.8389, 0.6947], ["O", 0.3523, 0.6613, 0.5943], ["O", 0.1951, 0.3816, 0.5938], ["O", 0.0898, 0.7677, 0.6756], ["Ca", 0.4772, 0.8416, 0.6249], ["Ca", 0.597, 0.0914, 0.8323], ["O", 0.7491, 0.3527, 0.7406], ["O", 0.7378, 0.2066, 0.8023], ["O", 0.4992, 0.7786, 0.7608], ["O", 0.6614, 0.8883, 0.7177], ["O", 0.1887, 0.9445, 0.7478], ["O", 0.9442, 0.2489, 0.8872], ["Ca", 0.4295, 0.3579, 0.6366], ["O", 0.4525, 0.6274, 0.921], ["O", 0.826, 0.0082, 0.9118], ["O", 0.8635, 0.5598, 0.865], ["O", 0.9412, 0.0306, 0.7077], ["O", 0.1648, 0.9485, 0.6351], ["O", 0.9938, 0.5806, 0.9103], ["Ca", 0.9596, 0.3458, 0.6951], ["O", 0.8176, 0.1688, 0.5974], ["Ca", 0.3656, 0.5772, 0.7828], ["Ca", 0.1325, 0.1899, 0.682], ["O", 0.0405, 0.9848, 0.9575], ["O", 0.0125, 0.5078, 0.8222], ["Si", 0.2217, 0.917, 0.663], ["Si", 0.9989, 0.6032, 0.666], ["O", 0.6645, 0.0625, 0.8787], ["O", 0.3515, 0.8908, 0.6582], ["Ca", 0.6395, 0.5792, 0.8709], ["Ca", 0.5845, 0.8769, 0.912], ["O", 0.8766, 0.5115, 0.6866], ["Ca", 0.8405, 0.0249, 0.6334], ["O", 0.5962, 0.2159, 0.9221], ["O", 0.7984, 0.2239, 0.9577], ["O", 0.3389, 0.6511, 0.9639], ["Ca", 0.4137, 0.3041, 0.9324], ["Si", 0.1743, 0.0778, 0.6176], ["Ca", 0.0043, 0.2161, 0.9311], ["O", 0.2847, 0.5725, 0.8263], ["O", 0.3133, 0.151, 0.5983], ["O", 0.2426, 0.54, 0.8877], ["O", 0.475, 0.502, 0.5973], ["Si", 0.7171, 0.8581, 0.8476], ["O", 0.8456, 0.9829, 0.758], ["O", 0.5298, 0.0286, 0.9628], ["O", 0.8536, 0.6445, 0.5928], ["Si", 0.3377, 0.4343, 0.7231], ["Si", 0.6664, 0.1906, 0.7318], ["O", 0.9449, 0.6189, 0.6366], ["O", 0.3055, 0.4119, 0.7541], ["Ca", 0.9297, 0.6773, 0.8246], ["O", 0.8867, 0.6443, 0.7836], ["O", 0.4286, 0.4307, 0.8895], ["O", 0.2072, 0.7547, 0.8357], ["Si", 0.174, 0.6169, 0.8152], ["O", 0.2374, 0.3637, 0.9259], ["Ca", 0.35, 0.114, 0.7231], ["Si", 0.4716, 0.6357, 0.9531], ["Si", 0.6619, 0.706, 0.6713], ["Ca", 0.6782, 0.002, 0.7816], ["O", 0.5547, 0.0718, 0.7513], ["O", 0.5977, 0.5547, 0.6551], ["O", 0.1296, 0.7762, 0.5954], ["O", 0.3984, 0.8093, 0.7135], ["O", 0.529, 0.012, 0.5941], ["O", 0.658, 0.2858, 0.5994], ["Ca", 0.8566, 0.8183, 0.9314], ["Si", 0.3361, 0.5163, 0.6058], ["O", 0.199, 0.1986, 0.6387], ["Si", 0.8211, 0.0894, 0.884], ["O", 0.7971, 0.1531, 0.7243], ["O", 0.4051, 0.3434, 0.7106], ["O", 0.6198, 0.7807, 0.9601], ["O", 0.6738, 0.8405, 0.6002], ["Ca", 0.9992, 0.8719, 0.7717], ["O", 0.7195, 0.6806, 0.6994], ["O", 0.8564, 0.0068, 0.8597], ["O", 0.6277, 0.3154, 0.9672], ["O", 0.8072, 0.8216, 0.6552], ["O", 0.2034, 0.4048, 0.7036], ["O", 0.251, 0.0581, 0.9199], ["O", 0.0236, 0.2064, 0.9754], ["O", 0.1092, 0.9123, 0.8189], ["Ca", 0.665, 0.4498, 0.7061], ["O", 0.4774, 0.5001, 0.9642], ["O", 0.3188, 0.5077, 0.6374], ["O", 0.7632, 0.6026, 0.9087], ["O", 0.6531, 0.0835, 0.6384], ["O", 0.6321, 0.897, 0.8263], ["O", 0.0292, 0.0222, 0.5998], ["O", 0.3057, 0.0153, 0.8551], ["Ca", 0.0613, 0.9733, 0.8604], ["Si", 0.5035, 0.7698, 0.7286], ["Si", 0.6338, 0.185, 0.9515], ["Ca", 0.3868, 0.7305, 0.8598], ["Ca", 0.0547, 0.3736, 0.6295], ["Si", 0.9885, 0.6403, 0.6055], ["O", 0.9612, 0.2157, 0.6609], ["Ca", 0.7127, 0.6783, 0.6183], ["Si", 0.2583, 0.9233, 0.8275], ["O", 0.3868, 0.9712, 0.8074], ["O", 0.6087, 0.7709, 0.8725], ["Si", 0.1981, 0.0098, 0.9499], ["O", 0.5839, 0.1835, 0.704], ["O", 0.9919, 0.8134, 0.8923], ["O", 0.7848, 0.7626, 0.8398], ["O", 0.2074, 0.6572, 0.7843], ["Ca", 0.8527, 0.4219, 0.7823], ["Ca", 0.3192, 0.6243, 0.6797], ["O", 0.9947, 0.5016, 0.596], ["Ca", 0.8005, 0.4781, 0.9393], ["Ca", 0.5551, 0.9829, 0.6833], ["O", 0.4511, 0.6079, 0.718], ["O", 0.5547, 0.769, 0.6661], ["Si", 0.3284, 0.4798, 0.9036]]}, "definitions": "The barrier for holes is the channel's valence edge less the insulator's, and that for electrons is the insulator's conduction edge less the channel's. By our own rule, the glass's valence edge passes over one filled level for every 20 anions, which in oxides usually puts it 0.2 to 0.7 eV under the highest, and with nitrogen can put it further. Its conduction edge passes over up to as many empty levels that are spread over fewer than ten atoms.", "run_times": ["r²SCAN and HSE06 on the channel's crystal (4 atoms): 11 s on 16 vCPUs (Intel Xeon).", "melt, quench and vibrations of the glass with PET-MAD, 6 runs (113 atoms): 1,828 to 2,548 s each on 4 vCPUs (AMD EPYC).", "r²SCAN relaxation of the glass in the DFT code, 6 runs (113 atoms): 233 to 663 s each on 16 vCPUs (AMD EPYC, Intel Xeon).", "levels of the glass in the DFT code, once with HSE06 and twice with dielectric-dependent PBE0, 6 runs (113 atoms): 206 to 513 s each on 16 vCPUs (AMD EPYC, Intel Xeon).", "melt and quench of the insulator on the channel with PET-MAD, 10 runs (297 atoms): 826 to 1,990 s each on 16 vCPUs (AMD EPYC, Intel Xeon).", "r²SCAN relaxation of the stack in the DFT code, 10 runs (387 atoms): 422 to 897 s each on 16 vCPUs (Intel Xeon)."]}